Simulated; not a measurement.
{"formula": "ZnBe2S3", "space_group": "Fdd2", "property": "Seebeck coefficient against doping and temperature", "of": {"carriers": "electrons"}, "method": {"name": "Boltzmann equation at a constant relaxation time, on r²SCAN's bands with spin–orbit coupling", "program": "The DFT code and BoltzTraP2 26.3.1", "known_error": "In our only tests with gaps over 1 eV in r²SCAN, on three oxides and TiCoSb, whose gaps reach 2.2 eV, it fell short of all 14 measured coefficients, typically by a third. Our checks add no k-points between the lines that a note describes, so a value can occasionally be off by several times what they show, above all where many bands cross near an edge, as in a supercell."}, "notes": ["Each mass is that of one parabolic band with as many electrons and the same conductivity or Seebeck coefficient.", "The values without an axis are for grains of all orientations side by side.", "While one sign of carrier conducts, the coefficient depends on how the relaxation time changes with energy, and not on its length. The second set of values has scattering in proportion to the density of states, which in doped crystals missed measurements by more, nearly always falling short, and sometimes had the wrong sign.", "Doping only moves the Fermi level in the static crystal's bands, which is crude at 10²¹ per cm³. Phonon drag and polarons are left out, and whether the crystal can be so doped or so heated isn't calculated.", "The remaining notes are on the crystal's structure and ground state.", "The gap in r²SCAN is typically 20 to 30% too narrow, by our tests."], "values": {"net_doping_per_cm3": [1e+18, 1e+19, 1e+20, 1e+21], "seebeck_coefficient_microvolt_per_K": {"300 K": [-397, -212, -102, -31], "600 K": [-533, -340, -177, -60], "900 K": [-610, -414, -231, -84]}, "seebeck_coefficient_with_scattering_by_density_of_states_microvolt_per_K": {"300 K": [-335, -148, -30, -17], "600 K": [-432, -238, -88, -32], "900 K": [-504, -309, -140, -46]}, "seebeck_coefficient_by_axis_microvolt_per_K": {"a": {"300 K": [-394, -208, -95, -30], "600 K": [-522, -329, -168, -59], "900 K": [-600, -404, -224, -87]}, "b": {"300 K": [-393, -207, -94, -30], "600 K": [-521, -328, -167, -57], "900 K": [-598, -402, -221, -82]}, "c": {"300 K": [-416, -235, -129, -34], "600 K": [-572, -379, -204, -62], "900 K": [-640, -443, -252, -85]}}, "conductivity_over_relaxation_time_1e18_per_ohm_m_s": {"300 K": [0.07, 0.69, 6.6, 57], "600 K": [0.066, 0.66, 6.4, 57], "900 K": [0.063, 0.63, 6.2, 55]}, "conductivity_over_relaxation_time_by_axis_1e18_per_ohm_m_s": {"a": {"300 K": [0.083, 0.82, 7.2, 56], "600 K": [0.074, 0.73, 6.8, 55], "900 K": [0.067, 0.67, 6.4, 54]}, "b": {"300 K": [0.091, 0.9, 7.8, 59], "600 K": [0.081, 0.8, 7.3, 58], "900 K": [0.073, 0.72, 6.8, 56]}, "c": {"300 K": [0.036, 0.36, 4.8, 58], "600 K": [0.044, 0.45, 5.1, 57], "900 K": [0.05, 0.5, 5.3, 55]}}, "fermi_level_above_the_conduction_band_bottom_eV": {"300 K": [-0.05, 0.02, 0.14, 0.42], "600 K": [-0.17, -0.04, 0.11, 0.41], "900 K": [-0.32, -0.14, 0.06, 0.4]}, "conductivity_mass_in_electron_masses": {"300 K": [0.4, 0.41, 0.43, 0.49], "600 K": [0.42, 0.43, 0.44, 0.5], "900 K": [0.45, 0.45, 0.46, 0.51]}, "seebeck_mass_in_electron_masses": {"300 K": [0.47, 0.5, 0.8, 1.0], "600 K": [0.68, 0.7, 0.85, 1.0], "900 K": [0.82, 0.83, 0.9, 0.98]}, "highest_power_factor_over_relaxation_time_1e10_W_per_m_K2_s": {"300 K": 7.5, "600 K": 24, "900 K": 45}, "doping_at_that_power_factor_per_cm3": {"300 K": 2e+20, "600 K": 3e+20, "900 K": 5e+20}, "seebeck_coefficient_at_that_power_factor_microvolt_per_K": {"300 K": -80, "600 K": -108, "900 K": -128}, "with_a_coefficient_of_at_least_100_microvolt_per_K": {"highest_power_factor_over_relaxation_time_1e10_W_per_m_K2_s": {"300 K": 7.0}, "doping_at_that_power_factor_per_cm3": {"300 K": 1e+20}, "seebeck_coefficient_at_that_power_factor_microvolt_per_K": {"300 K": -101}}, "gap_of_these_bands_eV": 3.53}, "structure": {"cell": {"a": 7.148, "b": 21.424, "c": 10.031}, "sites": [["Zn", "16b", 0.0017, 0.1696, 0], ["Be", "8a", 0, 0, 0.0005], ["Be", "8a", 0, 0, 0.4999], ["Be", "16b", 0.0009, 0.1656, 0.4991], ["S", "16b", 0.0018, 0.2576, 0.1332], ["S", "16b", 0.0161, 0.4212, 0.6233], ["S", "16b", 0.0162, 0.0825, 0.6174]], "relaxed_in": "r²SCAN", "starting_structure": "a calculated one from the Alexandria database"}, "ground_state": {"method": "r²SCAN", "program": "dft", "energy_above_hull_meV_per_atom": 19, "magnetic_order": "none"}, "notes_on_the_results": {"notes": ["The bands have a gap of 3.53 eV, against a gap of 3.55 eV without spin–orbit coupling.", "Within 0.3 eV of their bottom, the conduction bands have minima at Γ (one valley) and at the zone-boundary point k = (0, 0, 1) (one valley, shared by 2 bands, 0.12 eV higher). Here k is in the reciprocal axes of the conventional cell. Valleys with a barrier of under 15 meV between them count as one. Where two bands cross, the interpolation can make the crossing look like a valley.", "The sums count the calculated bands' states within 1.2 eV of the band edges, with BoltzTraP2's limit on the Fermi function's argument (fd._FD_XMAX) set to 60. For the second set, our script finds the mean squared velocity at each energy in bins of 0.005 meV, on up to eight randomly shifted k-meshes.", "BoltzTraP2 interpolated the bands from 914 k-points that symmetry leaves distinct, and misses further points near the edges by about 1 meV. The crystal's lattice planes lie up to 10.7 Å apart, so each k-point near a band edge was put on a line of 16 across the zone, at right angles to those planes. As a check, the sums were repeated with lines of half as many, and with a Fourier series that is smoother from one line to the next, each time with other random shifts. That changes the given tables of Seebeck coefficients and conductivities by 3% or less, with a coefficient's size taken as at least 86 μV/K and at most 500.", "The highest power factor is sought among the dopings of 10¹⁷ to 10²¹ per cm³ that give the coefficient the carriers' own sign, and leave the Fermi level within 0.5 eV of the gap. At 300 K its coefficient is under 100 μV/K in size, so the carriers' own conduction of heat would leave a poor thermoelectric."]}, "run_times": {"this_property": ["r²SCAN+SOC single point with band energies, 6 runs (24 atoms, 32 k-points): from 29 s (bands at 27 k-points) to 3.2 min (bands at 212 k-points) on 16 vCPUs, summing to 14 min.", "BoltzTraP2, band interpolation and Boltzmann transport, 3 runs (24 atoms, 30 bands): from 34 s to 37 s (both of those: 914 irreducible k-points) on 4 vCPUs (AMD EPYC), summing to 1.8 min.", "BoltzTraP2, band interpolation and search for valleys (24 atoms, 30 bands, 284 irreducible k-points): 4 s on 4 vCPUs (AMD EPYC).", "Together these used 3.8 vCPU-hours."]}}